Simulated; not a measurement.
{"formula": "Sr2Te3O8", "space_group": "C2/c", "property": "Seebeck coefficient against doping and temperature", "of": {"carriers": "holes"}, "method": {"name": "Boltzmann equation at a constant relaxation time, on HSE06's bands with spin–orbit coupling, as our own script fitted them to its levels and r²SCAN's", "program": "The DFT code and BoltzTraP2 26.3.1", "known_error": "In our only tests with gaps over 1 eV in r²SCAN, on three oxides and TiCoSb, whose gaps reach 2.2 eV, it fell short of all 14 measured coefficients, typically by a third. Our checks add no k-points between the lines that a note describes, so a value can occasionally be off by several times what they show, above all where many bands cross near an edge, as in a supercell."}, "notes": ["Each mass is that of one parabolic band with as many holes and the same conductivity or Seebeck coefficient.", "The values without an axis are for grains of all orientations side by side. In so low a symmetry the axes are the conductivity's principal ones, which are found anew at each doping and temperature.", "While one sign of carrier conducts, the coefficient depends on how the relaxation time changes with energy, and not on its length. The second set of values has scattering in proportion to the density of states, which in doped crystals missed measurements by more, nearly always falling short, and sometimes had the wrong sign.", "Doping only moves the Fermi level in the static crystal's bands, which is crude at 10²¹ per cm³. Phonon drag and polarons are left out, and whether the crystal can be so doped or so heated isn't calculated.", "The remaining notes are on the crystal's structure and ground state.", "The gap in r²SCAN is typically 20 to 30% too narrow, by our tests."], "caution": "Some of these results are doubtful; see the notes after them.", "values": {"net_doping_per_cm3": [1e+18, 1e+19, 1e+20, 1e+21], "seebeck_coefficient_microvolt_per_K": {"300 K": [768, 569, 370, 163], "600 K": [779, 580, 381, 174], "900 K": [809, 610, 412, 212]}, "seebeck_coefficient_with_scattering_by_density_of_states_microvolt_per_K": {"300 K": [777, 579, 380, 177], "600 K": [792, 594, 395, 190], "900 K": [835, 637, 438, 242]}, "seebeck_coefficient_by_axis_microvolt_per_K": {"best conducting": {"300 K": [759, 561, 361, 154], "600 K": [767, 568, 369, null], "900 K": [821, 623, 424, 226]}, "second": {"300 K": [777, 578, 380, 174], "600 K": [786, 588, 389, null], "900 K": [775, 577, 377, 170]}, "third": {"300 K": [775, 576, 377, 168], "600 K": [804, 606, 407, 207], "900 K": [891, 692, 495, 304]}}, "conductivity_over_relaxation_time_1e18_per_ohm_m_s": {"300 K": [0.0017, 0.017, 0.16, 1.5], "600 K": [0.001, 0.01, 0.1, 0.92], "900 K": [0.00079, 0.0079, 0.079, 0.72]}, "conductivity_over_relaxation_time_by_axis_1e18_per_ohm_m_s": {"best conducting": {"300 K": [0.0025, 0.025, 0.25, 2.2], "600 K": [0.0015, 0.015, 0.14, 1.3], "900 K": [0.0011, 0.011, 0.11, 1.0]}, "second": {"300 K": [0.0021, 0.021, 0.2, 1.9], "600 K": [0.0014, 0.014, 0.14, 1.3], "900 K": [0.001, 0.01, 0.1, 0.89]}, "third": {"300 K": [0.00038, 0.0038, 0.037, 0.34], "600 K": [0.00026, 0.0026, 0.025, 0.23], "900 K": [0.00025, 0.0025, 0.025, 0.25]}}, "fermi_level_below_the_valence_band_top_eV": {"300 K": [-0.19, -0.13, -0.07, -0.01], "600 K": [-0.42, -0.3, -0.18, -0.05], "900 K": [-0.64, -0.47, -0.29, -0.1]}, "conductivity_mass_in_electron_masses": {"300 K": [17, 17, 17, 19], "600 K": [27, 27, 28, 30], "900 K": [36, 36, 36, 39]}, "seebeck_mass_in_electron_masses": {"300 K": [8.4, 8.4, 8.2, 6.9], "600 K": [4.6, 4.5, 4.5, 3.8], "900 K": [3.8, 3.8, 3.8, 3.5]}, "highest_power_factor_over_relaxation_time_1e10_W_per_m_K2_s": {"300 K": 4.2, "600 K": 2.9, "900 K": 3.2}, "doping_at_that_power_factor_per_cm3": {"300 K": 7e+20, "600 K": 7e+20, "900 K": 1e+21}, "seebeck_coefficient_at_that_power_factor_microvolt_per_K": {"300 K": 203, "600 K": 207, "900 K": 212}, "gap_of_these_bands_eV": 5.01}, "structure": {"cell": {"a": 14.113, "b": 6.149, "c": 13.058, "beta": 95.86}, "sites": [["Sr", "8f", 0.224, 0.1751, 0.3521], ["Te", "4e", 0, 0.8913, 0.25], ["Te", "8f", 0.1394, 0.1481, 0.0737], ["O", "8f", 0.0568, 0.076, 0.3501], ["O", "8f", 0.1241, 0.0874, 0.6687], ["O", "8f", 0.1951, 0.3312, 0.1753], ["O", "8f", 0.2454, 0.0065, 0.0302]], "relaxed_in": "r²SCAN", "starting_structure": "a guess, made by putting other elements into another crystal's structure, and relaxing or resizing it with learned potentials"}, "ground_state": {"method": "r²SCAN", "program": "dft", "energy_above_hull_meV_per_atom": 40, "magnetic_order": "none"}, "notes_on_the_results": {"notes": ["The holes are so heavy that they may hop rather than move in bands, which the calculation assumes.", "The bands are r²SCAN's, corrected by a fit to HSE06's own levels at 34 k-points. Near the edges the fit misses a point that is left out of it by about 5 meV, on average.", "The bands have a gap of 5.01 eV, against a gap of 4.16 eV in r²SCAN with spin–orbit coupling.", "The sums count the calculated bands' states within 1.2 eV of the band edges, with BoltzTraP2's limit on the Fermi function's argument (fd._FD_XMAX) set to 60. For the second set, our script finds the mean squared velocity at each energy in bins of 0.005 meV, on up to eight randomly shifted k-meshes.", "BoltzTraP2 interpolated the bands from 1,343 k-points that symmetry leaves distinct, and misses further points near the edges by about 1 meV. The crystal's lattice planes lie up to 13.0 Å apart, so each k-point near a band edge was put on a line of 16 across the zone, at right angles to those planes. As a check, the sums were repeated with lines of half as many, and with a Fourier series that is smoother from one line to the next, each time with other random shifts. That changes the given tables of Seebeck coefficients and conductivities by 5% or less, with a coefficient's size taken as at least 86 μV/K and at most 500. Any that it changes by over 5%, or doesn't give, is null, as is an axis's coefficient wherever its conductivity is. So is any mass or power factor that rests on one, or itself changes by over 10%, or whose best doping isn't settled.", "The highest power factor is sought among the dopings of 10¹⁷ to 10²¹ per cm³ that give the coefficient the carriers' own sign, and leave the Fermi level within 0.5 eV of the gap. At 900 K it is still rising at one of those limits."]}, "run_times": {"this_property": ["r²SCAN+SOC single point with band energies, 6 runs (26 atoms, 24 k-points): from 11 s (bands at 10 k-points) to 2.3 min (bands at 56 k-points) on 16 vCPUs, summing to 7.2 min.", "Gaussian-process model of a hybrid's correction to the bands, 3 runs: 1 to 2 s each on 4 vCPUs (AMD EPYC), summing to 5 s.", "HSE06+SOC single point with band energies, 5 runs (26 atoms, 9 k-points, bands at 6 k-points, light settings): 1.7 to 3.1 min each on 32 vCPUs (Intel Xeon), summing to 13 min.", "r²SCAN+SOC single point with band energies, 19 runs (26 atoms, 24 k-points): from 68 s (bands at 64 k-points) to 4.1 min (bands at 63 k-points) on 16 vCPUs (Intel Xeon), summing to 50 min.", "BoltzTraP2, band interpolation and Boltzmann transport, 3 runs (26 atoms, 25 bands): from 27 s (675 irreducible k-points) to 44 s (1,343 irreducible k-points) on 4 vCPUs (AMD EPYC), summing to 1.8 min.", "Together these used 22 vCPU-hours."]}}